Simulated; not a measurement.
{"formula": "TiFeSb", "space_group": "F-43m", "property": "shifts of the vibrations at Γ with pressure", "method": {"name": "harmonic modes at Γ, from force constants by displacements in r²SCAN, in cells with 2% less and more volume, with the shape and atoms relaxed, in the same magnetic order", "program": "The DFT code, with our own scripts for the modes and their slopes", "known_error": "In our only test on a metal, Sb, the slope was nearly twice the measured one, while in 14 insulators without moments, half of 62 measured slopes, all under 10 cm⁻¹ per GPa, were met within 0.4."}, "notes": ["A Grüneisen parameter is −d ln ν/d ln V, and a slope is that times the frequency over the bulk modulus, both at zero pressure and 0 K.", "In our tests on 20 non-magnetic metals in r²SCAN, 1.5 times the k-points along each axis changed the highest line's Grüneisen parameter by 3% or less in 18, and by 10 and 14% in the other two.", "In our tests, two codes' Grüneisen parameters differed by up to 0.15 for lines above 170 cm⁻¹, and mostly by up to 0.4 for those from 90 to 150, and none under 90 was compared.", "The k-points can move a metal's low modes far: in our tests a denser mesh raised one by half in one metal, and made a large imaginary one real in another.", "The values leave out spin–orbit coupling.", "The remaining notes are on the crystal's structure and ground state.", "r²SCAN puts the magnetic metals Cr, Fe and Co too low in energy beside many of their compounds, so one that has been made can seem unstable, most of all where that element is among its competing phases.", "r²SCAN can give a metal moments that are too large, or that the real one lacks, and can choose the wrong order."], "caution": "Some of these results are doubtful; see the notes after them.", "values": {"highest_mode_slope_cm-1_per_GPa": 4.2, "highest_mode_gruneisen_parameter": 1.61, "least_gruneisen_parameter_of_modes_from_50_cm-1": 1.61, "modes": [{"frequency_cm-1": 210, "symmetry": "T2", "allowed_in": "Raman and infrared", "gruneisen_parameter": 1.75, "slope_cm-1_per_GPa": 3.6, "kinetic_energy_and_motion": "Sb 44%, Ti 41%"}, {"frequency_cm-1": 262, "symmetry": "T2", "allowed_in": "Raman and infrared", "gruneisen_parameter": 1.61, "slope_cm-1_per_GPa": 4.2, "kinetic_energy_and_motion": "Fe 60%, Ti 38%"}], "bulk_modulus_GPa": 101}, "structure": {"cell": {"a": 5.997}, "sites": [["Ti", "4a", 0, 0, 0], ["Fe", "4c", 0.25, 0.25, 0.25], ["Sb", "4b", 0.5, 0.5, 0.5]], "relaxed_in": "r²SCAN", "starting_structure": "a calculated one from the Materials Project"}, "ground_state": {"method": "r²SCAN", "program": "dft", "energy_above_hull_meV_per_atom": 22, "magnetic_order": "ferrimagnetic"}, "notes_on_the_results": {"notes": ["If it's really a metal, free electrons largely hide the infrared lines.", "A separate calculation of its harmonic spectrum, by frozen waves, found no imaginary mode at its own wavevectors."]}, "run_times": {"this_property": ["r²SCAN relaxation in a fixed cell, 3 runs (3 atoms, 16×16×16 k-mesh, spin-polarised, 1 step): 8 to 9 s each on 16 vCPUs (AMD EPYC), summing to 25 s.", "r²SCAN finite-difference Γ-point phonons with their ground state, 3 runs (3 atoms, 16×16×16 k-mesh, spin-polarised): 76 s to 1.9 min each on 16 vCPUs (AMD EPYC), summing to 5.0 min.", "Together these used 86 vCPU-minutes."]}}